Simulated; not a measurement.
{"formula": "Eu3Ag2", "space_group": "P4/mbm", "property": "Bader charges", "method": {"name": "r²SCAN, with Bader's analysis of the density", "program": "our DFT code", "known_error": "In our tests on over 100 crystals, our DFT code's and VASP's mean charges of an element differed by 0.01 e in the median, and by about 0.3 e at most, in perchlorates, where our DFT code's match a calculation with all the electrons."}, "notes": ["Sites are numbered by element in the order of the structure's list, and are given only where an element's atoms differ by 0.05 e or more.", "A Bader charge is not an oxidation state: in a salt it's usually smaller, and in an alloy it also counts how the atoms share the space.", "Our own script averages the atoms' charges, and gives any maximum of the density on a bond between two like atoms of a non-metal or metalloid to those atoms.", "Electrons between the atoms, as in an electride, count as an atom's unless the density has a maximum there.", "The remaining notes are on the crystal's structure and ground state.", "r²SCAN puts Eu's filled 4f levels too high, which narrows the gap of a compound of divalent Eu or closes it, and its volume can be 5% too small.", "r²SCAN can choose the wrong magnetic order in a metal."], "caution": "The crystal's structure or ground state is in some doubt; see the notes after the results.", "structure": {"cell": {"a": 8.396, "c": 4.357}, "sites": [["Eu", "2a", 0, 0, 0], ["Eu", "4h", 0.1662, 0.6662, 0.5], ["Ag", "4g", 0.377, 0.877, 0]], "relaxed_in": "r²SCAN", "starting_structure": "a measured one from the Crystallography Open Database"}, "values": {"mean_charges_e": {"Eu": 0.93, "Ag": -1.39}, "charges_of_unlike_sites_e": {"Eu1": 0.66, "Eu2": 1.06}, "mean_basin_volumes_Å3": {"Eu": 27.5, "Ag": 35.6}}, "ground_state": {"method": "r²SCAN", "program": "our DFT code", "energy_above_hull_meV_per_atom": 2, "magnetic_order": "ferromagnetic"}, "notes_on_the_results": {"notes": ["The remaining notes are on the crystal's structure and ground state.", "Learned potentials relaxed some other structures of this formula and put them higher, and DFT didn't calculate them, so one may still be lower."]}, "run_times": {"this_property": ["Our DFT code, r²SCAN single point with Bader charges (10 atoms, 300 k-points, spin-polarised): 38 s on 16 vCPUs (AMD EPYC)."]}}